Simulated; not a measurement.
{"formula": "Zr5H8", "space_group": "I4/m", "property": "relaxed structure and formation energy", "method": {"name": "r²SCAN", "program": "dft", "known_error": "On compounds other than oxides and halides in our tests, it missed measured formation enthalpies by 0.06 eV per atom and volumes by 1.6% on average. Its competing phases and elements may have used any of our builds. Put on one zero, their energies agreed within 0.13 meV per atom in nine of ten, but about one magnetic run in fifty ended in another state."}, "notes": ["A learned potential took the relaxation's first steps, and DFT finished it. No distortion of lower symmetry was looked for, except any that an order of spins or orbitals brings, so the crystal may be unstable against one.", "The hull is built from a list of measured and predicted phases of these elements, in the same method. Most of those were relaxed by a learned potential and then loosely by DFT, which in a few left the potential's cell as it was.", "In our tests the cohesive energies of 22 transition metals missed by 0.4 eV per atom on average, and a compound carries its elements' errors in proportion.", "The states at the Fermi level are averaged over about 0.1 eV.", "The formation energy leaves out zero-point energy, which matters with so much hydrogen.", "A label such as Zr1 counts that element's sites, in the structure's order.", "The formation energy is relative to ω-Zr (lower in r²SCAN than its usual form) and H₂ molecules.", "Our list of phases has no other structure of this formula, so none was compared."], "values": {"formation_energy_eV_per_atom": -0.584, "energy_above_hull_meV_per_atom": 4, "cohesive_energy_eV_per_atom": 4.21, "band_gap_eV": 0.0, "states_at_fermi_level_per_eV_per_atom": 0.24, "unenhanced_sommerfeld_coefficient_mJ_per_K2_per_mol_of_atoms": 0.57, "density_g_per_cm3": 5.66, "volume_Å3_per_atom": 10.47, "magnetic_order": "none", "dimensions_of_bonding": 3, "is_polar": false, "nearest_neighbours_Å": {"Zr–H": 2.07}, "neighbours": {"Zr1": "8 H at 2.07 Å and 12 Zr (4 at 3.36 and 8 at 3.43 Å) [ZrH₈ cube]", "Zr2": "6 H (4 at 2.07 and 2 at 2.13 Å) and 12 Zr at 3.20 to 3.46 Å", "H": "4 Zr (3 at 2.07 and 1 at 2.13 Å)"}, "lowest_mixture_of_other_formulas": [{"formula": "ZrH2", "space_group": "I4/mmm", "share_of_atoms": 0.692, "formation_energy_eV_per_atom": -0.633, "structure_is_from": "the Materials Project"}, {"formula": "ZrH", "space_group": "P4_2/mmc", "share_of_atoms": 0.308, "formation_energy_eV_per_atom": -0.487, "structure_is_from": "the Materials Project"}], "energy_above_that_mixture_meV_per_atom": 4}, "structure": {"cell": {"a": 7.526, "c": 4.804}, "sites": [["Zr", "2a", 0, 0, 0], ["Zr", "8h", 0.1899, 0.4039, 0], ["H", "16i", 0.0997, 0.1997, 0.2514]], "relaxed_in": "r²SCAN", "before_relaxation": {"source": "a calculated one from the Open Quantum Materials Database", "space_group": "I4/m", "cell": {"a": 7.526, "c": 4.767}, "sites": [["Zr", "2a", 0, 0, 0], ["Zr", "8h", 0.1897, 0.4041, 0], ["H", "16i", 0.1, 0.1999, 0.2517]]}}, "notes_on_the_results": {"notes": ["Through its 8 H, Zr1 shares edges with 12 Zr. Through its 6 H, Zr2 shares edges with 7 Zr, and corners with 4 Zr (Zr–H–Zr 106°).", "The relaxed crystal is itself among the listed phases, one from OQMD.", "No lower state came from starting with parallel spins.", "Its electrons could fill whole bands, but these overlap the next by at least 0.71 eV."]}, "run_times": {"relaxation_and_ground_state": ["The learned potential PET-MAD, first guess at the structure, which DFT may not use (13 atoms): 15 s on 4 vCPUs (AMD EPYC).", "r²SCAN single point, 5 runs (13 atoms): from 4 s (256 k-points, light settings) to 10 s (81 k-points, spin-polarised) on 4 vCPUs, summing to 35 s.", "r²SCAN relaxation (13 atoms, 320 k-points, 8 steps): 6 s on 16 vCPUs (AMD EPYC).", "r²SCAN relaxation (13 atoms, 768 k-points, 5 steps): 4 s on one H100 GPU.", "r²SCAN single point with band energies (13 atoms, 320 k-points, bands at 282 k-points): 14 s on 4 vCPUs (AMD EPYC 9R45).", "Together these used 5.9 vCPU-minutes and 4 s of an H100."]}}